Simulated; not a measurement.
{"formula": "CsUOSe2", "space_group": "P2_1/m", "property": "orbital make-up of the electronic states", "method": {"name": "r²SCAN+rVV10, with Löwdin's projections of the states", "program": "our DFT code", "known_error": "In our tests on 61 crystals, our DFT code and VASP agreed within 0.05 eV on a centre and 1 point on a share nine times in ten, but another choice of orbitals often changes a share by 10 to 60% of itself, and typically moves a centre by 0.1 eV, or by 0.3 for an early metal's d and 0.7 for a metal's p."}, "notes": ["Our DFT code projects the states on free atoms' orbitals, made orthogonal by Löwdin's method, and our own script averages over energy, so counts and shares are approximate.", "A shell's centre is the mean energy of the middle 80% of its filled states, over all its element's atoms, and its marks are the means around their 10% and 90% points. Its count includes its share of the bonds, so a formally empty shell has one too.", "What a shell has below the lowest energy that is counted, as in the 2s bands of N, O and F, is left out, so its count can be short.", "Energies are from the valence-band top, and states are counted down to −12 eV, or −17 for Cs 5p. A shell may have gaps between its marks, so its centre is a mean and needn't be a level. Weight in a distant band can pull a mark far out, and the centre too.", "In reality the 5f states of U are much changed by spin–orbit coupling and by correlation, which are left out, so their figures are only a rough guide.", "The shares of the highest filled and the lowest empty state are means over any states that are degenerate with them. Those within 0.3 eV can differ, since a flatter band nearby can outweigh that state.", "The rest of the states lies in shells that aren't named, such as most elements' outer s, or in no orbital, as between the atoms. Most metals' empty p shells aren't projected on, so their neighbours' counts and shares take in part of that weight.", "The empty d shell of Cs isn't projected on, so the other atoms' shares take in part of that weight.", "The d shell of U is wide enough to take in part of the neighbours' states, so its weight in the filled states can be too high.", "These states are calculated without spin–orbit coupling, which would split Cs 5p and Se 4p.", "The remaining notes are on the crystal's structure and ground state.", "A partly filled 5f shell has several states in r²SCAN, and a calculation can end in one that is up to 0.1 eV per atom above the lowest, with another gap and another ranking of the magnetic orders.", "The ground state's moments on uranium are the spins alone, without the orbital moments that spin–orbit coupling brings. The real moments on uranium, and their order, may be quite different, or they may vanish.", "r²SCAN puts the filled 5f levels of uranium too high and the empty ones too low, so the real gap may be much wider than r²SCAN's.", "With spin–orbit coupling a gap in r²SCAN+rVV10 is usually too narrow, so it needn't be nearer the real one than the gap without.", "r²SCAN+rVV10 can choose the wrong magnetic order, or give one to a crystal that really has none."], "values": {"filled_shells": {"Cs 5p": {"electrons_per_atom": 6.0, "centre_eV": -7.7, "lower_mark_eV": -7.9, "upper_mark_eV": -7.2}, "U 6d": {"electrons_per_atom": 2.1, "centre_eV": -3.04, "lower_mark_eV": -6.1, "upper_mark_eV": -1.4}, "U 5f": {"electrons_per_atom": 2.7, "centre_eV": -1.25, "lower_mark_eV": -3.7, "upper_mark_eV": 0.0}, "O 2p": {"electrons_per_atom": 4.4, "centre_eV": -3.71, "lower_mark_eV": -4.0, "upper_mark_eV": -2.5}, "Se 4p": {"electrons_per_atom": 4.5, "centre_eV": -1.72, "lower_mark_eV": -3.1, "upper_mark_eV": -0.9}}, "shares_within_0.3_eV_of_the_valence_band_top_percent": {"U 5f": 99, "Se 4p": 1}, "shares_within_0.3_eV_of_the_conduction_band_bottom_percent": {"U 5f": 87, "Se 4p": 7, "U 6d": 4, "O 2p": 1, "the rest": 2}, "shares_of_the_highest_filled_state_percent": {"U 5f": 99, "Se 4p": 1}, "shares_of_the_lowest_empty_state_percent": {"U 5f": 85, "U 6d": 7, "Se 4p": 5, "O 2p": 1, "the rest": 2}}, "structure": {"cell": {"a": 7.938, "b": 4.278, "c": 9.516, "beta": 105.15}, "sites": [["Cs", "2e", 0.1868, 0.25, 0.3202], ["U", "2e", 0.3129, 0.25, 0.8342], ["O", "2e", 0.074, 0.25, 0.7833], ["Se", "2e", 0.665, 0.25, 0.3505], ["Se", "2e", 0.681, 0.25, 0.9574]], "relaxed_in": "r²SCAN+rVV10", "starting_structure": "a calculated one from the Alexandria database"}, "ground_state": {"method": "r²SCAN+rVV10", "program": "our DFT code", "energy_above_hull_meV_per_atom": 64, "magnetic_order": "antiferromagnetic"}, "notes_on_the_results": {"notes": ["The highest energy at which Cs 5p holds most of the states is −7.45 eV, and the next band begins 3.20 eV above that."]}, "run_times": {"this_property": ["Our DFT code, r²SCAN+rVV10 single point with density of states (20 atoms, 36 k-points, 336-point k-mesh for the density of states, spin-polarised): 5.8 min on 16 vCPUs (Intel Xeon)."]}}